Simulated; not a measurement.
{"formula": "C", "space_group": "Fd-3m", "property": "a dopant's or impurity's charge states, levels and formation energy", "of": {"defect": "interstitial Fe"}, "series": ["Guests between the atoms in C (Fd-3m)", "Fe between the atoms in different crystals"], "results": {"r²SCAN": {"method": {"name": "r²SCAN supercell at one k-point, searched from several starting structures in PBEsol, corrected for its size, and set against HSE06's band edges, with the energies of the states that are stable or nearly so from a larger supercell of 280 atoms", "program": "VASP 6.6.1 for the supercells and the alignment of the band edges, and our DFT code for the host's permittivities, gap in HSE06 and competing phases, with our own scripts for the search, the relaxations and the size correction", "known_error": "As it's run here, against 10 measured levels of interstitials (all in Si or Ge), this method was 0.08 eV off on average, or 7% of the gap (18% at worst), where guessing mid-gap is 27% off. Any that it didn't find in the gap (2) count as at its edge. That passed our mark. The tests of the method as it's run here weren't blind: the calculation, and our rules for which values count, were refined after results on those cases had been seen, though nothing was fitted to them. Formation energies were checked only for 8 interstitial 3d metals in Si, and were 0.43 eV (16%) from measured ones on average, and mostly too low.", "formation_energies": "They are VASP's, all lowered by 0.29 eV, which is our DFT code's difference from it on single points at a charge of 0, each with its own elements. That is because VASP's PAW files here are lighter."}, "values": {"host_band_gap_in_HSE06_eV": 5.3, "stable_charges": [2, 1, 0, -1, -2], "transition_levels": [{"charges": "+2/+1", "above_valence_band_eV": 0.26, "below_conduction_band_eV": 5.04}, {"charges": "+1/0", "above_valence_band_eV": 1.7, "below_conduction_band_eV": 3.6}, {"charges": "0/-1", "above_valence_band_eV": 3.52, "below_conduction_band_eV": 1.78}, {"charges": "-1/-2", "above_valence_band_eV": 4.83, "below_conduction_band_eV": 0.47}], "formation_energy_with_fermi_level_at_valence_band_top_eV": {"+2": 13.1, "+1": 13.36, "0": 15.06, "-1": 18.57, "-2": 23.4}, "formation_energy_with_fermi_level_in_mid_gap_eV": 15.06, "growth_for_these_energies": {"favours_the_defect": "most", "chemical_potentials_from_elements_at_0_K_eV": {"Fe": 0.0}, "in_equilibrium_with": ["elemental Fe"]}, "unpaired_electrons": {"+2": 0, "+1": 1, "0": 2, "-1": 1, "-2": 0}}, "bader_charges": {"method": "Bader's partition of r²SCAN's density in our DFT code, on VASP's structures and spins, in units of e. They are usually much smaller than formal charges.", "by_the_cell's_charge": {"+2": {"guest": 0.87, "nearest_neighbours": [{"element": "C", "count": 10, "mean_charge": -0.13, "in_the_perfect_crystal": 0.0}]}, "+1": {"guest": 0.85, "nearest_neighbours": [{"element": "C", "count": 10, "mean_charge": -0.13, "in_the_perfect_crystal": 0.0}]}, "0": {"guest": 0.83, "nearest_neighbours": [{"element": "C", "count": 10, "mean_charge": -0.13, "in_the_perfect_crystal": 0.0}]}, "−1": {"guest": 0.74, "nearest_neighbours": [{"element": "C", "count": 10, "mean_charge": -0.12, "in_the_perfect_crystal": 0.0}]}, "−2": {"guest": 0.67, "nearest_neighbours": [{"element": "C", "count": 7, "mean_charge": -0.15, "in_the_perfect_crystal": 0.0}]}}}, "second_code": {"method": "Our DFT code repeated the stable states in r²SCAN as single points on VASP's structures and spins, with its own PAW files and its own energies of the elements. It then searched each for a lower electronic state, with the spin free and the atoms held. The structures, the band edges, any change in a larger supercell and any hydrogen-like estimate are taken from the first calculation, so those aren't checked.", "levels_above_valence_band": {"(+2/+1)": {"VASP_eV": 0.26, "dft_eV": 0.25, "difference_as_percent_of_the_gap": -0.2}, "(+1/0)": {"VASP_eV": 1.7, "dft_eV": 1.7, "difference_as_percent_of_the_gap": 0.1}, "(0/−1)": {"VASP_eV": 3.52, "dft_eV": 3.52, "difference_as_percent_of_the_gap": 0.0}, "(−1/−2)": {"VASP_eV": 4.83, "dft_eV": 4.84, "difference_as_percent_of_the_gap": 0.2}}, "formation_energy_from_the_elements_in_mid_gap": {"VASP_eV": 15.35, "dft_eV": 15.06, "difference_as_percent": -1.9}, "search_by_charge": {"+2": "It found no state more than 0.05 eV lower.", "+1": "It found no state more than 0.05 eV lower.", "0": "It found no state more than 0.05 eV lower.", "−1": "It found no state more than 0.05 eV lower.", "−2": "It found no state more than 0.05 eV lower."}}, "g0w0": {"method": "Our DFT code ran G₀W₀ from r²SCAN, without spin–orbit coupling, on the host's own cell, with a k-mesh of 6×6×6, and on the defect's closed shells, with the supercell's 128 sites and one k-point. A closed shell's quasiparticle gives the level with the atoms held, and our own code corrects that for the cell's size, taking its charge as a point. VASP's energy of the relaxation that follows is added where an electron leaves, and subtracted where one arrives. A level that takes several electrons at once is the mean of its steps. These levels weren't converged in the cell's size or checked against measurements, and a d or f level can depend strongly on the functional from which G₀W₀ starts.", "host's_gap_eV": 5.78, "levels": {"(+2/+1)": {"r²SCAN's_level_as_percent_of_HSE06's_gap": 5, "G₀W₀'s_level_above_its_valence_band_eV": 0.39, "as_percent_of_its_gap": 7, "steps": [{"from_charge": 2, "to_charge": 1, "G₀W₀'s_level_with_the_atoms_held_eV": 0.68, "r²SCAN's_relaxation_energy_eV": 0.27, "change_in_a_larger_supercell_eV": -0.02}]}, "(−1/−2)": {"r²SCAN's_level_as_percent_of_HSE06's_gap": 91, "G₀W₀'s_level_above_its_valence_band_eV": 5.19, "as_percent_of_its_gap": 90, "steps": [{"from_charge": -2, "to_charge": -1, "G₀W₀'s_level_with_the_atoms_held_eV": 5.06, "r²SCAN's_relaxation_energy_eV": 0.16, "change_in_a_larger_supercell_eV": -0.03}]}}}}, "HSE06": {"method": {"name": "HSE06 supercell at one k-point, with the atoms relaxed from where r²SCAN left them after a search in PBEsol, and corrected for its size, with r²SCAN's changes of energy in a larger supercell of 280 atoms", "program": "Our DFT code, after the semilocal runs in VASP 6.6.1, with our own scripts for the search, the relaxations and the size correction", "known_error": "As it's run here, against 9 measured levels of interstitials (all in Si or Ge), this method was 0.13 eV off on average, or 12% of the gap (28% at worst), where guessing mid-gap is 26% off. Any that it didn't find in the gap (2) count as at its edge. That missed our pass mark, since it lacked over a fifth of the levels. It gave no value for 1 more. The tests of the method as it's run here weren't blind: the calculation, and our rules for which values count, were refined after results on those cases had been seen, though nothing was fitted to them."}, "values": {"host_band_gap_eV": 5.3, "stable_charges": [2, 1, 0, -1, -2], "transition_levels": [{"charges": "+2/+1", "above_valence_band_eV": 0.01, "below_conduction_band_eV": 5.28}, {"charges": "+1/0", "above_valence_band_eV": 1.5, "below_conduction_band_eV": 3.8}, {"charges": "0/-1", "above_valence_band_eV": 3.55, "below_conduction_band_eV": 1.75}, {"charges": "-1/-2", "above_valence_band_eV": 4.95, "below_conduction_band_eV": 0.35}], "capture_of_a_carrier": {"charge_before": -1, "captures": "hole", "zero_phonon_line_eV": 3.55, "relaxation_energy_eV": 0.14, "mean_phonon_energy_meV": 92, "huang_rhys_factor": 1.5, "classical_barrier_to_nonradiative_capture_eV": 21.32, "emission_peak_if_radiative_eV": 3.42, "emission_width_at_300_K_eV": 0.27}}}, "DD-RSH-CAM": {"method": {"name": "DD-RSH-CAM supercell at one k-point, with the atoms relaxed from where r²SCAN left them after a search in PBEsol, and corrected for its size, with r²SCAN's changes of energy in a larger supercell of 280 atoms", "program": "Our DFT code, after the semilocal runs in VASP 6.6.1, with our own scripts for the search, the relaxations and the size correction", "known_error": "As it's run here, against 9 measured levels of interstitials (all in Si or Ge), this method was 0.23 eV off on average, or 20% of the gap (54% at worst), and mostly too high, where guessing mid-gap is 26% off. Any that it didn't find in the gap (2) count as at its edge. That missed our pass mark, since it lacked over a fifth of the levels. It gave no value for 1 more. The tests of the method as it's run here weren't blind: the calculation, and our rules for which values count, were refined after results on those cases had been seen, though nothing was fitted to them."}, "values": {"host_band_gap_eV": 5.56, "stable_charges": [2, 1, 0, -1, -2], "transition_levels": [{"charges": "+2/+1", "above_valence_band_eV": 0.23, "below_conduction_band_eV": 5.33}, {"charges": "+1/0", "above_valence_band_eV": 1.55, "below_conduction_band_eV": 4.01}, {"charges": "0/-1", "above_valence_band_eV": 4.1, "below_conduction_band_eV": 1.46}, {"charges": "-1/-2", "above_valence_band_eV": 5.32, "below_conduction_band_eV": 0.23}], "capture_of_a_carrier": {"charge_before": 1, "captures": "electron", "zero_phonon_line_eV": 4.01, "relaxation_energy_eV": 0.13, "mean_phonon_energy_meV": 83, "huang_rhys_factor": 1.6, "classical_barrier_to_nonradiative_capture_eV": 29.26, "emission_peak_if_radiative_eV": 3.88, "emission_width_at_300_K_eV": 0.25}}}}, "formation_energy_from_the_elements_in_mid_gap": {"about": "The guest comes from its element at 0 K, and any atom that it replaces returns to its own, so no compound limits their chemical potentials. The Fermi level is in the middle of HSE06's gap, and each method has its own lowest charge there. The elements have r²SCAN's structures and magnetic orders in each method, but for weak moments and moves worth under 0.05 eV, and any change that r²SCAN found in a larger supercell is added in each. Unless it's noted otherwise, the r²SCAN and rev-vdW-DF2 values are VASP's, shifted by our DFT code's difference from it on single points in r²SCAN. The HSE06 value comes from the same code and supercells as its levels, with no dispersion forces. The rev-vdW-DF2 value comes from single points in VASP on r²SCAN's structures and spins, at each charge within 0.5 eV of the lowest in r²SCAN. HSE06's and rev-vdW-DF2's formation energies haven't been checked against measurements. HSE06's value rests on elemental Fe, and a hybrid is poorly suited to a magnetic metal. The shift of VASP's values is 0.29 eV downwards.", "r²SCAN": {"program": "VASP, shifted towards our DFT code", "charge": 0, "energy_eV": 15.06}, "HSE06": {"program": "our DFT code", "charge": 0, "energy_eV": 15.24, "by_charge_with_fermi_level_at_valence_band_top_eV": {"+2": 13.72, "+1": 13.74, "0": 15.24, "−1": 18.79, "−2": 23.74}}, "rev-vdW-DF2": {"program": "VASP, shifted towards our DFT code", "charge": 0, "energy_eV": 14.5}, "agreement": {"on_the_sign": "they agree", "spread_eV": 0.74, "spread_as_percent_of_the_mean_size": 5}}, "explaining_quantities": {"about": "These are for the first supercell, and the charges that came out stable, except those whose energy is only an estimate. Each functional relaxes from the last one's structure, and stops once it's predicted to gain under 8 meV more (16 in r²SCAN, after its first step), so distances may be a few hundredths of an Å off its own minimum, or still the last one's. One k-point can split bonds that should be equal, by as much as 6% for a soft centre in a narrow gap, and so a splitting of that size doesn't show a real distortion. A guest's move off its site may be false too. Orbitals are Kohn–Sham ones at the supercell's one k-point, which misses the band edges, and count from that functional's own valence-band top with no correction for the cell's charge, so they aren't transition levels. The nearest atoms needn't all be bonded.", "host_band_edges_on_r²SCAN's_structure_with_the_mean_potentials_aligned": {"r²SCAN": {"valence_band_top_eV": 0.0, "conduction_band_bottom_eV": 4.33}, "HSE06": {"valence_band_top_eV": -0.6, "conduction_band_bottom_eV": 4.7}}, "host_static_permittivity_in_r²SCAN_principal_values": [5.8, 5.8, 5.8], "r²SCAN": {"moments_and_shares": "within VASP's atomic spheres", "by_charge": {"+2": {"nearest_atoms_Å": {"C": [1.75, 1.76, 1.76, 1.78, 1.88, 1.88, 1.91, 1.95, 1.97, 1.98]}, "largest_move_of_a_host_atom_Å": 0.34, "the_cell's_moment_μB": 0, "highest_filled_orbital": {"eV": -0.45, "percent_on_the_guest": 7}, "lowest_empty_orbital": {"eV": 0.86, "percent_on_the_guest": 53}}, "+1": {"nearest_atoms_Å": {"C": [1.74, 1.75, 1.75, 1.84, 1.85, 1.86, 1.86, 1.95, 2.03, 2.03]}, "largest_move_of_a_host_atom_Å": 0.46, "the_cell's_moment_μB": 1, "moment_on_the_guest_μB": 0.68, "highest_filled_orbital": {"eV": 0.49, "percent_on_the_guest": 51}, "lowest_empty_orbital": {"eV": 1.59, "percent_on_the_guest": 46}}, "0": {"nearest_atoms_Å": {"C": [1.72, 1.77, 1.77, 1.82, 1.83, 1.85, 1.85, 2.01, 2.02, 2.03]}, "largest_move_of_a_host_atom_Å": 0.45, "the_cell's_moment_μB": 2, "moment_on_the_guest_μB": 1.21, "highest_filled_orbital": {"eV": 1.59, "percent_on_the_guest": 45}, "lowest_empty_orbital": {"eV": 2.77, "percent_on_the_guest": 62}}, "-1": {"nearest_atoms_Å": {"C": [1.69, 1.79, 1.79, 1.81, 1.81, 1.83, 1.87, 2.01, 2.06, 2.06]}, "largest_move_of_a_host_atom_Å": 0.48, "the_cell's_moment_μB": 1, "moment_on_the_guest_μB": 0.59, "highest_filled_orbital": {"eV": 2.69, "percent_on_the_guest": 64}, "lowest_empty_orbital": {"eV": 3.65, "percent_on_the_guest": 55}}, "-2": {"nearest_atoms_Å": {"C": [1.67, 1.79, 1.79, 1.8, 1.83, 1.84, 1.85, 2.05, 2.05]}, "largest_move_of_a_host_atom_Å": 0.49, "the_cell's_moment_μB": 0, "highest_filled_orbital": {"eV": 3.21, "percent_on_the_guest": 64}, "lowest_empty_orbital": {"eV": 5.05, "percent_on_the_guest": 11}}}}, "HSE06": {"moments_and_shares": "Hirshfeld's and Voronoi's, in our DFT code", "by_charge": {"+2": {"nearest_atoms_Å": {"C": [1.74, 1.75, 1.75, 1.77, 1.88, 1.88, 1.9, 1.93, 1.95, 1.95]}, "largest_move_of_a_host_atom_Å": 0.32, "the_cell's_moment_μB": 0, "highest_filled_orbital": {"eV": -0.47, "percent_on_the_guest": 3}, "lowest_empty_orbital": {"eV": 1.83, "percent_on_the_guest": 39}}, "+1": {"nearest_atoms_Å": {"C": [1.73, 1.73, 1.73, 1.83, 1.85, 1.85, 1.85, 1.93, 2.02, 2.02]}, "largest_move_of_a_host_atom_Å": 0.44, "the_cell's_moment_μB": 1, "moment_on_the_guest_μB": 0.73, "highest_filled_orbital": {"eV": 0.2, "percent_on_the_guest": 30}, "lowest_empty_orbital": {"eV": 2.6, "percent_on_the_guest": 35}}, "0": {"nearest_atoms_Å": {"C": [1.71, 1.76, 1.76, 1.81, 1.83, 1.84, 1.84, 2.01, 2.02, 2.02]}, "largest_move_of_a_host_atom_Å": 0.44, "the_cell's_moment_μB": 2, "moment_on_the_guest_μB": 1.32, "highest_filled_orbital": {"eV": 1.46, "percent_on_the_guest": 27}, "lowest_empty_orbital": {"eV": 4.04, "percent_on_the_guest": 37}}, "-1": {"nearest_atoms_Å": {"C": [1.69, 1.78, 1.78, 1.8, 1.8, 1.81, 1.87, 2.01, 2.06, 2.06]}, "largest_move_of_a_host_atom_Å": 0.48, "the_cell's_moment_μB": 1, "moment_on_the_guest_μB": 0.65, "highest_filled_orbital": {"eV": 2.58, "percent_on_the_guest": 43}, "lowest_empty_orbital": {"eV": 4.91, "percent_on_the_guest": 34}}, "-2": {"nearest_atoms_Å": {"C": [1.66, 1.77, 1.78, 1.78, 1.83, 1.83, 1.86, 2.06, 2.06]}, "largest_move_of_a_host_atom_Å": 0.51, "the_cell's_moment_μB": 0, "highest_filled_orbital": {"eV": 3.28, "percent_on_the_guest": 33}, "lowest_empty_orbital": {"eV": 6.05, "percent_on_the_guest": 4}}}}, "DD-RSH-CAM": {"moments_and_shares": "Hirshfeld's and Voronoi's, in our DFT code", "by_charge": {"+2": {"nearest_atoms_Å": {"C": [1.73, 1.73, 1.74, 1.76, 1.89, 1.89, 1.9, 1.92, 1.92, 1.93]}, "largest_move_of_a_host_atom_Å": 0.24, "the_cell's_moment_μB": 0, "highest_filled_orbital": {"eV": -0.47, "percent_on_the_guest": 2}, "lowest_empty_orbital": {"eV": 2.55, "percent_on_the_guest": 37}}, "+1": {"nearest_atoms_Å": {"C": [1.7, 1.73, 1.73, 1.81, 1.85, 1.87, 1.88, 1.93, 1.99, 1.99]}, "largest_move_of_a_host_atom_Å": 0.38, "the_cell's_moment_μB": 1, "moment_on_the_guest_μB": 0.87, "highest_filled_orbital": {"eV": -0.08, "percent_on_the_guest": 21}, "lowest_empty_orbital": {"eV": 3.22, "percent_on_the_guest": 34}}, "0": {"nearest_atoms_Å": {"C": [1.71, 1.76, 1.76, 1.8, 1.83, 1.85, 1.86, 2.01, 2.01, 2.01]}, "largest_move_of_a_host_atom_Å": 0.43, "the_cell's_moment_μB": 2, "moment_on_the_guest_μB": 1.68, "highest_filled_orbital": {"eV": 1.14, "percent_on_the_guest": 20}, "lowest_empty_orbital": {"eV": 4.88, "percent_on_the_guest": 27}}, "-1": {"nearest_atoms_Å": {"C": [1.69, 1.77, 1.78, 1.8, 1.81, 1.82, 1.86, 2.02, 2.06, 2.06]}, "largest_move_of_a_host_atom_Å": 0.49, "the_cell's_moment_μB": 1, "moment_on_the_guest_μB": 0.96, "highest_filled_orbital": {"eV": 2.5, "percent_on_the_guest": 39}, "lowest_empty_orbital": {"eV": 5.64, "percent_on_the_guest": 28}}, "-2": {"nearest_atoms_Å": {"C": [1.66, 1.77, 1.77, 1.78, 1.83, 1.83, 1.86, 2.07, 2.07]}, "largest_move_of_a_host_atom_Å": 0.52, "the_cell's_moment_μB": 0, "highest_filled_orbital": {"eV": 3.19, "percent_on_the_guest": 28}, "lowest_empty_orbital": {"eV": 6.33, "percent_on_the_guest": 3}}}}}, "structure": {"host": {"relaxed_in": "r²SCAN", "relaxed_by": "our DFT code", "origin_choice": 2, "cell": {"a": 3.56}, "sites": [["C", "8a", 0.125, 0.125, 0.125]], "starting_structure": "a measured one from the Crystallography Open Database"}, "defect_in_r²SCAN": {"supercell_vectors_Å": [[7.119, -7.119, 0.0], [7.119, 0.0, 7.119], [0.0, -7.119, 7.119]], "the_16_nearest_atoms_from_the_guest_by_charge_Å": {"+2": [["C", -0.76, -1.06, -1.16], ["C", 1.17, -0.76, 1.08], ["C", -1.03, 1.17, 0.83], ["C", 1.04, 1.05, -0.99], ["C", -0.02, -1.87, -0.2], ["C", -1.86, 0.24, 0.07], ["C", 0.2, 0.0, 1.9], ["C", 0.08, 0.03, -1.95], ["C", 1.97, 0.09, 0.0], ["C", 0.04, 1.98, -0.06], ["C", -0.83, -2.61, 0.82], ["C", -2.62, -0.79, 0.87], ["C", -0.8, -0.83, 2.65], ["C", -1.69, -1.69, 1.72], ["C", -2.63, 0.99, -0.96], ["C", 1.0, -2.63, -0.96]], "+1": [["C", -0.79, -1.1, -1.09], ["C", 1.08, 1.19, -0.68], ["C", 1.08, -0.68, 1.2], ["C", -0.93, 1.12, 1.12], ["C", -0.04, -0.09, -1.85], ["C", -1.82, 0.25, 0.26], ["C", -0.04, -1.85, -0.09], ["C", 1.94, 0.15, 0.16], ["C", 0.08, 2.02, 0.15], ["C", 0.08, 0.14, 2.03], ["C", -0.85, 0.96, -2.58], ["C", -0.85, -2.58, 0.97], ["C", 0.98, -0.81, -2.61], ["C", -2.62, 1.02, -0.76], ["C", 0.98, -2.62, -0.81], ["C", -2.62, -0.76, 1.02]], "0": [["C", -0.77, -1.09, -1.09], ["C", 1.14, 1.18, -0.67], ["C", 1.14, -0.67, 1.18], ["C", -0.9, 1.11, 1.12], ["C", -1.8, 0.25, 0.25], ["C", 0.0, -0.09, -1.84], ["C", 0.0, -1.85, -0.09], ["C", 2.0, 0.18, 0.18], ["C", 0.13, 2.02, 0.15], ["C", 0.13, 0.14, 2.02], ["C", -0.81, 0.96, -2.57], ["C", -0.81, -2.57, 0.97], ["C", -2.59, 1.02, -0.75], ["C", -2.59, -0.76, 1.02], ["C", 1.01, -0.81, -2.61], ["C", 1.01, -2.61, -0.81]], "-1": [["C", -0.77, -1.06, -1.06], ["C", 1.14, -0.61, 1.24], ["C", 1.14, 1.24, -0.61], ["C", -0.01, -0.06, -1.81], ["C", -0.01, -1.81, -0.06], ["C", -1.78, 0.29, 0.29], ["C", -0.88, 1.16, 1.17], ["C", 1.99, 0.21, 0.22], ["C", 0.12, 2.04, 0.2], ["C", 0.12, 0.2, 2.04], ["C", -0.81, 1.0, -2.53], ["C", -0.81, -2.53, 1.0], ["C", 1.01, -0.77, -2.57], ["C", 1.01, -2.57, -0.77], ["C", -2.58, 1.07, -0.7], ["C", -2.58, -0.71, 1.07]], "-2": [["C", -0.72, 1.06, -1.06], ["C", 0.03, 0.04, -1.79], ["C", 0.03, 1.79, -0.04], ["C", -1.75, -0.31, 0.31], ["C", 1.24, 0.57, 1.23], ["C", 1.24, -1.23, -0.57], ["C", -0.82, -1.17, 1.17], ["C", 0.18, -0.21, 2.03], ["C", 0.18, -2.03, 0.2], ["C", 2.06, -0.25, 0.25], ["C", -0.75, -1.02, -2.52], ["C", -0.75, 2.52, 1.02], ["C", -2.53, 0.69, 1.08], ["C", -2.53, -1.08, -0.69], ["C", 1.06, 2.54, -0.75], ["C", 1.06, 0.75, -2.54]]}}}, "notes": {"on all the methods": ["Charges from +4 to −4 were calculated, in a supercell of 128 atoms whose images lie 10.1 Å apart. There, at one mean-value k-point, away from Γ, VASP relaxed 147 defect structures with PBEsol, and then, with r²SCAN, the best at each charge that the defect held. A relaxation stops, often at its first step in the second functional, once it is predicted to gain under 4 meV more in the first or 8 meV in the second (16 after its first step), and that gain is counted. One that runs out of steps may have up to 50 meV left. The size correction (after Kumagai and Oba) uses a static permittivity of 5.8. Of the structures in PBEsol, 112 began from random places, at charges of +2, +1, 0, −1 and −2. An earlier best structure at each such charge was also relaxed further in PBEsol, towards a tolerance of 0.2 meV. Where PBEsol left other forms near the best there, the lowest few were relaxed in r²SCAN too. That stage, with its finds carried to nearby charges, lowered the first supercell's own state by 0.72 eV at −2.", "Only its likeliest places and some random ones were calculated, so a lower one may have been missed.", "A guest that takes a host atom's site, and leaves that atom between the others, can count as this defect too, but the search often misses such forms. The values aren't compared with those of the two as separate defects, which may cost less.", "Only the nearest neighbours are listed, so longer bonds may be left out.", "Every value leaves out spin–orbit coupling, which in r²SCAN hardly changes the host's gap.", "The host was relaxed with its symmetry kept. On a coarser k-mesh that both codes took, VASP's gap with the supercell's PAW files differs from our DFT code's in HSE06 by −0.018 eV (−0.3%), and in DD-RSH-CAM by −0.009 eV (−0.2%).", "DD-RSH-CAM's share of exact exchange comes from the electronic permittivity in r²SCAN, and wasn't made self-consistent. Fitted to the screening in the random-phase approximation on r²SCAN's bands, its inverse range is 1.68 Å⁻¹.", "The search can still miss a lower structure. In 91 settled defects of a random sample, twelve further random starting structures at each charge that they held lowered the least energy at some Fermi level by over 0.1 eV in 11, in r²SCAN's first supercell. The median of those falls was 0.4 eV (17% of the gap), and the largest 1.9 eV. Counting unstable charges too, 27 of 424 states fell by over 0.1 eV. This record's search had one more round than was tested there, and how often that still misses a structure wasn't measured.", "To scale any error here, 0.1 eV is 1.9% of this crystal's gap in HSE06. The tests and other runs of ours that the methods' notes cite mostly used earlier builds of the programs."], "on r²SCAN": ["Aligned by the mean electrostatic potential, HSE06's valence-band top lies 0.60 eV below r²SCAN's, and its conduction-band bottom 0.38 eV above r²SCAN's, whose gap is 4.33 eV with the supercell's settings. Unless it is said below, a deep level stays put while those edges move, so its depth changes by that edge's shift.", "With r²SCAN, VASP also relaxed the states that are stable or nearly so in a larger supercell, of 280 atoms whose images lie 12.8 Å apart, and corrected them likewise. That changed their energies by −0.13 eV at +2, −0.15 eV at +1, −0.32 eV at 0, −0.44 eV at −1 and −0.47 eV at −2. The results include those changes, while the structures and the relaxation that follows a capture are the first cell's. Any other charge takes the change of the nearest one that was repeated. Counting from the valence-band top, the first cell alone gave (+2/+1) at 0.28 eV; (+1/0) at 1.86 eV; (0/−1) at 3.63 eV; (−1/−2) at 4.86 eV. A still larger cell might move (+1/0), (0/−1) and the formation energy by up to as much again, either way.", "At a charge of +2, it has 10 C at 1.75 to 1.98 Å. At a charge of +1, with one unpaired electron and 59% of the atoms' spin on one Fe, it has 10 C at 1.74 to 2.03 Å. At a charge of 0, with two unpaired electrons and 59% of the atoms' spin on one Fe, it has 10 C at 1.72 to 2.03 Å. At a charge of −1, with one unpaired electron and 57% of the atoms' spin on one Fe, it has 10 C at 1.69 to 2.06 Å. At a charge of −2, it has 7 C at 1.67 to 1.85 Å.", "The atoms then move, by 0.5 amu^½ Å in mass-weighted distance, and give 0.12 eV to phonons, so the emission peaks at 3.40 eV. That makes the band 0.27 eV wide at half its height in the cold, and 0.27 eV at 300 K. The two states' parabolas cross 24.5 eV up, which is the classical barrier to capture without light. Any error in HSE06's gap passes into these energies. Stiff modes rule the phonons' mean energy, so the Huang–Rhys factor is a lower bound. This isn't the light of a transition within Fe's own d or f shells, which wasn't calculated. In our tests of an earlier version of this method in GaN, emission peaks were 0.15 to 0.9 eV too low, or 4 to 26% of its gap.", "Where Fe has a partly filled d or f shell, its levels are less sure, since r²SCAN misplaces such a shell. That near the valence-band top, and at so high a charge, (+2/+1) may not lie in the gap at all, given the error of the correction for the cell's size.", "With the Fermi level at the valence-band top, the formation energy is 30.65 eV at a charge of −3 and 37.92 eV at −4. By these runs those charges are never stable, and in a larger cell the defect may not keep them.", "The size correction reaches 1.7 eV in the first supercell, so the energy at a charge of +2 is less sure. The level (+2/+1) lies inside r²SCAN's own valence band, and would leave the gap if it moved with that edge to HSE06's. HSE06 often makes so wide a gap too narrow, by a few tenths of an eV or, in the widest, by over 2 eV, so levels may lie further from one edge or both than is given, and one just inside the true gap may be missed. The edges' error also passes into the formation energies of charged states, and of those with a shallow or localised carrier.", "The chemical potentials rest on energies at 0 K in r²SCAN, by our DFT code, of the elements, the host and any competing phases, each relaxed within its symmetry and searched for lower magnetic states in small cells. Those phases were picked from lists of known and predicted crystals by earlier calculations and learned potentials' estimates, so one may have been missed. Unmeasured cells that seem to be only the host with a little of the guest weren't counted."], "on HSE06": ["Our DFT code then relaxed the perfect cell and eight of the defect's structures in HSE06, on the same lattice. The perfect cell's atoms hardly moved. The valence-band top is the perfect cell's highest level, moved by HSE06's step from its k-point to the true top, and the gap of 5.3 eV is HSE06's by our DFT code.", "At each structure's end our DFT code searched for a lower electronic state, with the net spin free. The atoms were held in that search, so it can miss a state that is lower only once they have moved. For the states that count it found none more than 0.03 eV lower.", "With r²SCAN, VASP also relaxed the states that are stable or nearly so in a larger supercell, of 280 atoms whose images lie 12.8 Å apart, and corrected them likewise. That changed their energies by −0.13 eV at +2, −0.15 eV at +1, −0.32 eV at 0, −0.44 eV at −1 and −0.47 eV at −2. HSE06 wasn't run in that cell, and its energies at those charges are given the same changes. A still larger cell might move a level by up to as much again, either way. Any other charge takes the change of the nearest one that was repeated.", "As the Fermi level rises through the gap, the defect's charge goes from +2 to +1, then 0, then −1, then −2. (+2/+1) lies 0.01 eV above the valence-band top and 5.28 eV below the conduction-band bottom. (+1/0) lies 1.50 eV above the valence-band top and 3.80 eV below the conduction-band bottom. (0/−1) lies 3.55 eV above the valence-band top and 1.75 eV below the conduction-band bottom. (−1/−2) lies 4.95 eV above the valence-band top and 0.35 eV below the conduction-band bottom.", "At a charge of +2, it has 10 C at 1.74 to 1.95 Å. At a charge of +1, with one unpaired electron and 62% of the atoms' spin on one Fe, it has 10 C at 1.73 to 2.02 Å. At a charge of 0, with two unpaired electrons and 63% of the atoms' spin on one Fe, it has 10 C at 1.71 to 2.02 Å. At a charge of −1, with one unpaired electron and 61% of the atoms' spin on one Fe, it has 9 C at 1.69 to 2.06 Å. At a charge of −2, it has 7 C at 1.66 to 1.86 Å.", "The defect's own relaxation in HSE06 gained 0.05 eV at +2, 0.03 eV at +1, 0.02 eV at 0, 0.02 eV at −1, 0.03 eV at −2, 0.02 eV at −3 and 0.03 eV at −4.", "At a charge of −1 the defect can capture a hole from the valence-band top, which frees 3.55 eV. The atoms then move, by 0.7 amu^½ Å in mass-weighted distance, and give 0.14 eV to phonons, so the emission peaks at 3.42 eV. By the forces that set off that motion, the phonons' mean energy is 92 meV, and so the Huang–Rhys factor is 1.5. That makes the band 0.26 eV wide at half its height in the cold, and 0.27 eV at 300 K. The two states' parabolas cross 21.3 eV up, which is the classical barrier to capture without light. Any error in HSE06's gap passes into these energies. Stiff modes rule the phonons' mean energy, so the Huang–Rhys factor is a lower bound. This isn't the light of a transition within Fe's own d or f shells, which wasn't calculated. This hybrid's light, as it's calculated here, wasn't checked against measurement.", "Where Fe has a partly filled d or f shell, its levels are less sure, since its starting structures and spins come from semilocal functionals, and a hybrid too can misplace such a shell. That near the valence-band top, and at so high a charge, (+2/+1) may not lie in the gap at all, given the error of the correction for the cell's size.", "HSE06 often makes so wide a gap too narrow, by a few tenths of an eV or, in the widest, by over 2 eV, so levels may lie further from one edge or both than is given, and one just inside the true gap may be missed."], "on DD-RSH-CAM": ["Our DFT code then relaxed the perfect cell and eight of the defect's structures in DD-RSH-CAM, on the same lattice. The perfect cell's atoms hardly moved. The valence-band top is the perfect cell's highest level, moved by DD-RSH-CAM's step from its k-point to the true top, and the gap of 5.6 eV is DD-RSH-CAM's by our DFT code. DD-RSH-CAM's share of exact exchange falls from 100% at short range to 17% at long range, which is the inverse of the crystal's electronic permittivity, and is half way between at 0.3 Å.", "At each structure's end our DFT code searched for a lower electronic state, with the net spin free. The atoms were held in that search, so it can miss a state that is lower only once they have moved. For the states that count it found none more than 0.03 eV lower.", "With r²SCAN, VASP also relaxed the states that are stable or nearly so in a larger supercell, of 280 atoms whose images lie 12.8 Å apart, and corrected them likewise. That changed their energies by −0.13 eV at +2, −0.15 eV at +1, −0.32 eV at 0, −0.44 eV at −1 and −0.47 eV at −2. DD-RSH-CAM wasn't run in that cell, and its energies at those charges are given the same changes. A still larger cell might move a level by up to as much again, either way. Any other charge takes the change of the nearest one that was repeated.", "As the Fermi level rises through the gap, the defect's charge goes from +2 to +1, then 0, then −1, then −2. (+2/+1) lies 0.23 eV above the valence-band top and 5.33 eV below the conduction-band bottom. (+1/0) lies 1.55 eV above the valence-band top and 4.01 eV below the conduction-band bottom. (0/−1) lies 4.10 eV above the valence-band top and 1.46 eV below the conduction-band bottom. (−1/−2) lies 5.32 eV above the valence-band top and 0.23 eV below the conduction-band bottom.", "That puts (+2/+1) 5.04 eV, (+1/0) 3.60 eV, (0/−1) 1.78 eV and (−1/−2) 0.47 eV below HSE06's conduction-band bottom.", "At a charge of +2, it has 10 C at 1.73 to 1.93 Å. At a charge of +1, with one unpaired electron and 68% of the atoms' spin on one Fe, it has 10 C at 1.70 to 1.99 Å. At a charge of 0, with two unpaired electrons and 71% of the atoms' spin on one Fe, it has 10 C at 1.71 to 2.01 Å. At a charge of −1, with one unpaired electron and 72% of the atoms' spin on one Fe, it has 10 C at 1.69 to 2.06 Å. At a charge of −2, it has 7 C at 1.66 to 1.86 Å.", "The defect's own relaxation in DD-RSH-CAM gained 0.22 eV at +2, 0.13 eV at +1, 0.05 eV at 0, 0.03 eV at −1, 0.05 eV at −2, 0.04 eV at −3 and 0.05 eV at −4.", "At a charge of +1 the defect can capture an electron from the conduction-band bottom, which frees 4.01 eV. The atoms then move, by 0.8 amu^½ Å in mass-weighted distance, and give 0.13 eV to phonons, so the emission peaks at 3.88 eV. By the forces that set off that motion, the phonons' mean energy is 83 meV, and so the Huang–Rhys factor is 1.6. That makes the band 0.24 eV wide at half its height in the cold, and 0.25 eV at 300 K. The two states' parabolas cross 29.3 eV up, which is the classical barrier to capture without light. Any error in DD-RSH-CAM's gap passes into these energies. Stiff modes rule the phonons' mean energy, so the Huang–Rhys factor is a lower bound. This isn't the light of a transition within Fe's own d or f shells, which wasn't calculated. This hybrid's light, as it's calculated here, wasn't checked against measurement.", "Where Fe has a partly filled d or f shell, its levels are less sure, since its starting structures and spins come from semilocal functionals, and a hybrid too can misplace such a shell. That near the valence-band top, and at so high a charge, (+2/+1) may not lie in the gap at all, given the error of the correction for the cell's size. That near the conduction-band bottom, and at so high a charge, (−1/−2) may not lie in the gap at all, given the error of the correction for the cell's size."]}, "run_times": ["HSE06 single point, with a search for lower states, in our DFT code (128 atoms): 14 s on one H200.", "HSE06 relaxation, with a search for lower states, in our DFT code (128 atoms): 9 s on one H200.", "HSE06 band edges of the host in our DFT code (2 atoms): 4 s on 16 vCPUs (AMD EPYC).", "HSE06 relaxation, with a search for lower states, in our DFT code, 8 runs (129 atoms): 533 to 3,519 s each on 8 vCPUs (Intel Xeon).", "DD-RSH-CAM single point, with a search for lower states, in our DFT code (128 atoms): 24 s on one H200.", "DD-RSH-CAM relaxation, with a search for lower states, in our DFT code (128 atoms): 19 s on one H200.", "DD-RSH-CAM band edges of the host in our DFT code (2 atoms): 6 s on 16 vCPUs (AMD EPYC).", "DD-RSH-CAM relaxation, with a search for lower states, in our DFT code, 8 runs (129 atoms): 921 to 3,969 s each on 8 vCPUs (Intel Xeon).", "HSE06 single point, with a search for lower states, in our DFT code (129 atoms): 522 s on 8 vCPUs (Intel Xeon).", "DD-RSH-CAM single point, with a search for lower states, in our DFT code (129 atoms): 442 s on 8 vCPUs (Intel Xeon).", "HSE06 single point of a reference in our DFT code (1 atoms): 43 s on 8 vCPUs (AMD EPYC).", "r²SCAN single point, with a search for lower states, in our DFT code, 6 runs (128 to 129 atoms): 34 to 92 s each on 8 vCPUs (AMD EPYC, Intel Xeon).", "r²SCAN single point of a reference in our DFT code (1 atoms): 4 s on 8 vCPUs (AMD EPYC).", "G₀W₀ of the host in our DFT code (2 atoms): 4 s on 32 vCPUs (AMD EPYC).", "G₀W₀ of a doped supercell in our DFT code, 2 runs (129 atoms): 48 to 82 s each on 16 vCPUs (AMD EPYC, Intel Xeon)."]}